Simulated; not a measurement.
{"formula": "TlAg2InSe4", "space_group": "I-4", "property": "plasma frequency and Fermi velocity", "method": {"name": "r²SCAN+rVV10", "program": "The DFT code and BoltzTraP2 26.3.1", "known_error": "In our tests on 28 metals, its plasma frequencies missed the measured ones by 13% in the median and were mostly too high, most of all in the magnets Fe and FeSn, at 1.7 and 2.6 times the measured."}, "notes": ["The remaining notes are on the crystal's structure and ground state.", "r²SCAN+rVV10 puts Cu's and Ag's filled d levels too high, so such a compound's gap is typically 0.6 to 1.1 eV too narrow, and can close."], "caution": "Some of these results are doubtful; see the notes after them.", "values": {"plasma_frequency_eV": null, "rms_fermi_velocity_1e5_m_per_s": null, "resistivity_times_mean_free_path_1e-16_ohm_m2": null}, "structure": {"cell": {"a": 6.13, "c": 11.99}, "sites": [["Tl", "2a", 0, 0, 0], ["Ag", "2b", 0, 0, 0.5], ["Ag", "2c", 0, 0.5, 0.25], ["In", "2d", 0, 0.5, 0.75], ["Se", "8g", 0.2441, 0.2482, 0.6277]], "relaxed_in": "r²SCAN+rVV10", "starting_structure": "a calculated one from the Alexandria database"}, "ground_state": {"method": "r²SCAN+rVV10", "program": "dft", "energy_above_hull_meV_per_atom": 31, "magnetic_order": "none"}, "notes_on_the_results": {"notes": ["The sums over the Fermi surface are at 300 K, without spin–orbit coupling. The plasma frequency is Drude's, unscreened. All electrons are taken to have one mean free path λ, which isn't calculated. Correlations that make electrons heavier are left out. The figures below failed a check, so they are only a guide, and aren't given as values.", "The plasma frequency is 0.16 eV in the ab plane and 0.20 along c, with a root mean square of 0.18. The root-mean-square velocity is 4.11 × 10⁵ m/s. On their own k-mesh, these sums have 0.002 states per eV and atom at the Fermi level.", "The resistivity times λ is 9700 × 10⁻¹⁶ Ω m² in the ab plane and 6300 along c, with a harmonic mean of 8200. A product of over 999 isn't given as a value, since it is only rough, and the k-mesh's noise can make it far too low.", "With under 0.02 states per eV and atom at the Fermi level the sums are unsure, since the k-meshes may miss or misjudge such small pockets of carriers. The valence and conduction bands overlap by next to nothing, if at all, so the number of carriers depends strongly on the temperature.", "These figures aren't settled: between the two densest k-meshes that were used, the lowest, the middle and the highest plasma frequency differ by 0.01, 0.01 and 0.02 eV, and their root mean square by 7%.", "A plasma frequency under 0.2 eV may be mostly the k-mesh's noise.", "A check of the slopes at some points suggests that the interpolation makes the plasma frequency about 4% too low."]}, "run_times": {"this_property": ["r²SCAN+rVV10 single point with band energies, 16 runs (8 atoms, 5×5×5 k-mesh): from 11 s (bands at 67 k-points) to 2.5 min (bands at 1,693 k-points) on 16 vCPUs, summing to 14 min.", "BoltzTraP2, band interpolation and Boltzmann transport, 5 runs (8 atoms, 4 bands): from 2 s (146 irreducible k-points) to 52 s (2,795 irreducible k-points) on 4 vCPUs (AMD EPYC), summing to 66 s.", "BoltzTraP2, band interpolation and Boltzmann transport (8 atoms, 4 bands, 8,466 irreducible k-points): 4.8 min on 32 vCPUs (AMD EPYC).", "Together these used 6.4 vCPU-hours."]}}